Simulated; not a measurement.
{"formula": "AgCuCdSiSe4", "space_group": "I-4", "property": "band gap", "method": {"name": "HSE06, without phonons or spin–orbit coupling, but for the values that name the coupling", "program": "dft", "known_error": "In our tests on 80 compounds of Cu or Ag, HSE06 missed the measured gap by 0.35 eV on average, and was usually too narrow."}, "structure": {"cell": {"a": 5.83, "c": 11.275}, "sites": [["Ag", "2a", 0, 0, 0], ["Cu", "2b", 0, 0, 0.5], ["Cd", "2c", 0, 0.5, 0.25], ["Si", "2d", 0, 0.5, 0.75], ["Se", "8g", 0.2056, 0.2622, 0.6266]], "relaxed_in": "r²SCAN", "starting_structure": "a calculated one from the Open Quantum Materials Database"}, "values": {"band_gap_eV": 1.38, "gap_type": "direct", "valence_top_at": "Γ", "conduction_bottom_at": "Γ", "least_direct_gap_eV": 1.38, "band_gap_with_spin_orbit_eV": 1.34}, "ground_state": {"method": "r²SCAN", "program": "dft", "energy_above_hull_meV_per_atom": 12, "band_gap_eV": 0.66, "magnetic_order": "none"}, "notes_on_the_results": {"notes": ["The gap with spin–orbit coupling is HSE06's, less the 0.04 eV that the coupling takes from the gap in r²SCAN on this structure."]}, "run_times": {"this_property": ["HSE06 single point with band energies (8 atoms, 75 k-points, bands at 1 k-point): 42 s on 16 vCPUs (AMD EPYC).", "r²SCAN+SOC single point with band energies (8 atoms, 75 k-points, with a search for the band edges): 57 s on 16 vCPUs (AMD EPYC).", "Together these used 26 vCPU-minutes.", "Of these, the runs added for a study of the band edges with spin–orbit coupling used 15 vCPU-minutes."]}}